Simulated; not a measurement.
{"formula": "LiAlSiO4·H2O", "space_group": "Pna2_1", "property": "refractive index and optical absorption", "method": {"name": "r²SCAN by independent particles, moved to HSE06's gap, without excitons, local fields, phonons or spin–orbit coupling", "program": "dft", "known_error": "In our tests on 54 crystals with direct gaps over 1.2 eV, it missed the refractive index measured below the gap by 3% on average, while Abbe numbers were about a quarter too high, and absorption near the edge was often only half the measured."}, "notes": ["The onsets share the error of HSE06's gap. In our tests on 19 crystals other than halides to which it gave over 6 eV, HSE06 missed the measured gap, mostly an edge of absorption, by 0.65 eV on average, and was usually too narrow.", "The remaining notes are on the crystal's structure and ground state.", "The gap in r²SCAN is typically 20 to 30% too narrow, by our tests."], "values": {"refractive_index_at_long_wavelengths": 1.51, "electronic_permittivity": 2.27, "refractive_index_at_589_nm": 1.52, "refractive_index_at_589_nm_by_polarisation": {"along a": 1.51, "along b": 1.51, "along c": 1.53}, "birefringence_at_long_wavelengths": 0.022, "birefringence_at_589_nm": 0.022, "abbe_number": 80, "onset_of_direct_absorption_at_1_per_μm_eV": 7.84, "onset_above_band_gap_eV": 1.15, "onset_of_direct_absorption_at_10_per_μm_eV": 8.3, "direct_absorption_at_589_nm_per_μm": 0, "efficiency_of_an_ideal_solar_cell_0.5_μm_thick_by_direct_absorption_percent": 0.0}, "structure": {"cell": {"a": 10.465, "b": 8.122, "c": 4.962}, "sites": [["Li", "4a", 0.1907, 0.1857, 0], ["Al", "4a", 0.1549, 0.5852, 0.0061], ["H", "4a", -0.019, 0.0471, 0.123], ["H", "4a", 0.0255, 0.8307, 0.3732], ["Si", "4a", 0.1441, 0.3751, 0.5072], ["O", "4a", 0.0042, 0.6662, 0.069], ["O", "4a", 0.0233, 0.0816, 0.9578], ["O", "4a", 0.1724, 0.3989, 0.1866], ["O", "4a", 0.184, 0.5447, 0.6639], ["O", "4a", 0.2305, 0.2245, 0.6222]], "relaxed_in": "r²SCAN", "starting_structure": "a measured one from the Crystallography Open Database"}, "ground_state": {"method": "r²SCAN", "program": "dft", "energy_above_hull_meV_per_atom": 5, "magnetic_order": "none"}, "notes_on_the_results": {"notes": ["Every transition is moved up by 1.16 eV, which makes the least direct gap 6.76 eV, as in HSE06. The band gap in HSE06 is 6.69 eV, and without phonons nothing is absorbed between the two.", "The transition across r²SCAN's least direct gap, at Γ, is forbidden or nearly so: its Kane energy 2|p|²/m is under 0.01 eV. The first transition at that point whose mean Kane energy is 1 eV or more lies 1.11 eV higher.", "Direct absorption that is under 1 per μm, but can still matter in a thick piece, begins at the least direct gap of 6.76 eV.", "The polarisations' onsets lie close together: their spread, from where one reaches 1 per μm to where all do, is 0.04 eV.", "Up to 14 eV, the mean ε₂, smoothed by 0.1 eV, has a peak of 2.4 at 11.7 eV."]}, "run_times": {"this_property": ["HSE06 single point with band energies (40 atoms, 18 k-points, bands at 6 k-points): 25 s on 16 vCPUs (AMD EPYC).", "r²SCAN single point with independent-particle optics (40 atoms, 54 k-points, 191 bands, k·p interpolation between the k-points): 46 s on 16 vCPUs (AMD EPYC).", "r²SCAN single point with independent-particle optics (40 atoms, 54 k-points, 1 k-point for the optics, 72 empty bands): 23 s on 16 vCPUs (AMD EPYC).", "Together these used 25 vCPU-minutes."]}}